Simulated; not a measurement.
{"formula": "Y4CuTe", "space_group": "Pnma", "property": "electric field gradients and quadrupole couplings", "method": {"name": "r²SCAN", "program": "dft", "known_error": "In our tests on 74 crystals, none a known magnet or with a U, 83 quadrupole couplings lay typically 10% from the measured ones, but small ones can be far off, and in four salts with nearly degenerate d orbitals Fe's Mössbauer splittings were mostly 1.6 to 3 times too large."}, "notes": ["The gradients are for atoms at rest. Vzz is the tensor's principal value of largest size. A coupling is the size of eQVzz/h, for the isotope's tabulated quadrupole moment Q (Stone, IAEA, INDC(NDS)-0833, 2021). A site's number counts its element's sites in the structure's order.", "Spin–orbit coupling is left out, which can move the gradients at and beside Te. In our tests it moved some heavy elements' by next to nothing, and Bi's in Bi₂Se₃ by over half.", "The gradients are those of the magnetic state, whose order, uneven filling of the orbitals or slight distortion can give a site a gradient or an asymmetry that the structure's symmetry forbids. Where it makes a site's atoms differ, the largest is given. An NQR line leaves out the hyperfine field of that order, which would split it.", "The remaining notes are on the crystal's structure and ground state.", "r²SCAN can give a metal moments that are too large, or that the real one lacks, and can choose the wrong order."], "caution": "Some of these results are doubtful; see the notes after them.", "values": {"sites": {"Y1": {"Vzz_1e21_V_per_m2": 3.47, "asymmetry": 0.15}, "Y2": {"Vzz_1e21_V_per_m2": 2.35, "asymmetry": 0.4}, "Y3": {"Vzz_1e21_V_per_m2": -5.42, "asymmetry": 0.66}, "Y4": {"Vzz_1e21_V_per_m2": -4.48, "asymmetry": 0.75}, "Cu": {"Vzz_1e21_V_per_m2": 3.02, "asymmetry": 0.44, "Vzz_axis": "along b", "isotope": "63Cu", "quadrupole_coupling_size_MHz": 16.1, "highest_NQR_line_MHz": 8.28}, "Te": {"Vzz_1e21_V_per_m2": -10.5, "asymmetry": 0.54}}}, "structure": {"cell": {"a": 8.374, "b": 3.973, "c": 19.348}, "sites": [["Y", "4c", 0.0318, 0.25, 0.2189], ["Y", "4c", -0.0068, 0.25, 0.931], ["Y", "4c", 0.1401, 0.25, 0.4472], ["Y", "4c", 0.1488, 0.25, 0.6478], ["Cu", "4c", 0.2526, 0.25, 0.0507], ["Te", "4c", 0.2655, 0.25, 0.8137]], "relaxed_in": "r²SCAN", "starting_structure": "a calculated one from the Alexandria database"}, "ground_state": {"method": "r²SCAN", "program": "dft", "energy_above_hull_meV_per_atom": 38, "magnetic_order": "ferromagnetic", "kind_of_order_is_decided_in_this_method": false}, "notes_on_the_results": {"notes": ["By Löwdin's projections, Cu's d orbitals hold 9.66 electrons, and dxy + dx²−y² − (dxz + dyz)/2 − dz² is +0.02, with z along the axis of Vzz. These counts move charge from anions to cations, so they compare only between sites with like neighbours, and to about 0.03 electron. A positive imbalance makes Vzz more positive, but uneven p orbitals, which aren't counted, often outweigh it.", "At Y1, Y2, Y3, Y4 and Te, a coarser mesh of k-points may change the gradient by up to a quarter, or by 0.04 × 10²¹ V/m² where it is small.", "The remaining notes are on the crystal's structure and ground state.", "The magnetic order is undecided, since the lowest states are too close to rank with confidence."]}, "run_times": {"this_property": ["r²SCAN single point with electric field gradients, 2 runs (24 atoms, spin-polarised): 5.0 min (144 k-points) and 14 min (336 k-points) on 16 vCPUs (Intel Xeon).", "r²SCAN single point (24 atoms, 144 k-points, spin-polarised): 5.4 min on 16 vCPUs (Intel Xeon).", "Together these used 6.4 vCPU-hours."]}}